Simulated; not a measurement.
{"formula": "Ba5(BO3)3F", "space_group": "Pnma", "property": "the gap and the moments in a hybrid functional", "method": {"name": "a hybrid functional, starting from the crystal as relaxed in r²SCAN", "program": "dft", "settings": {"hybrid": "r2SCANh"}, "run_in": "r²SCANh", "as_run": ["The DFT code calculated the crystal as relaxed in r²SCAN, with no atom moved, in r²SCANh, which has 10% exact exchange at every range, with the rest of exchange and correlation from r²SCAN."], "in_general": "Bands and any moments are made self-consistent in the hybrid from the ground state's magnetic order, with atoms held and without spin–orbit coupling. The less a crystal screens, the more exact exchange it needs. In our tests against 125 nonmagnetic solids' measured gaps, HSE06 was mostly nearer where PBE0 gave under 5 eV, which averaged 0.5 too wide. PBE0 was nearer above. Beyond 6.5 eV both fell short. The DFT code gives the levels and the moments, and our own scripts find the band edges among them."}, "notes": ["The DFT code calculated the crystal as relaxed in r²SCAN, with no atom moved, in r²SCANh, which has 10% exact exchange at every range, with the rest of exchange and correlation from r²SCAN."], "values": {"band_gap_by_r²SCANh_in_eV": 5.45}, "structure": {"cell": {"a": 7.634, "b": 14.835, "c": 10.304}, "sites": [["Ba", "4c", 0.2125, 0.25, 0.021], ["Ba", "8d", 0.0258, 0.6103, 0.2525], ["Ba", "8d", 0.2463, 0.1194, 0.3739], ["B", "4c", 0.2212, 0.25, 0.6145], ["B", "8d", 0.1986, 0.0403, 0.0602], ["O", "4c", 0.067, 0.25, 0.5452], ["O", "4c", 0.2194, 0.25, 0.7493], ["O", "4c", 0.3801, 0.25, 0.5507], ["O", "8d", 0.0919, 0.0892, 0.1429], ["O", "8d", 0.2211, 0.0374, 0.6048], ["O", "8d", 0.2252, 0.0681, 0.9332], ["F", "4c", 0.3958, 0.25, 0.2356]], "relaxed_in": "r²SCAN", "starting_structure": "a measured one from the Crystallography Open Database"}, "notes_on_the_results": {"notes": ["Band gap (r²SCANh): 5.45 eV, direct, at Γ. r²SCAN's own gap is 4.63 eV, and direct."]}, "run_times": {"this_calculation": ["r²SCANh single point with band energies (72 atoms, 4 k-points, bands at 6 k-points): 99 s on 32 vCPUs (AMD EPYC)."]}}